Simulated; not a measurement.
{"formula": "PbTa3S6", "space_group": "P6_3/mcm", "property": "band gap", "method": {"name": "HSE06, without phonons or spin–orbit coupling, but for the values that name the coupling", "program": "dft", "known_error": "In our tests HSE06 closed several narrow gaps, of up to 0.3 eV, and an optical one of 0.75 eV. A zero can also be false where the real crystal has a lower symmetry."}, "notes": ["The calculation keeps the crystal's symmetry, so it could miss a gap that needs orbitals or charges to order, or atoms to pair."], "values": {"band_gap_eV": 0.0, "band_gap_with_spin_orbit_eV": 0.0}, "measured": ["Measured: band gap 0 eV (a metal, no gap)."], "structure": {"cell": {"a": 5.805, "c": 14.949}, "sites": [["Pb", "2b", 0, 0, 0], ["Ta", "2a", 0, 0, 0.25], ["Ta", "4c", "1/3", "2/3", 0.25], ["S", "12k", 0.3361, 0, 0.1466]], "relaxed_in": "r²SCAN", "starting_structure": "a calculated one from the Materials Project"}, "ground_state": {"method": "r²SCAN", "program": "dft", "energy_above_hull_meV_per_atom": 0, "band_gap_eV": 0.0, "band_gap_with_spin_orbit_eV": 0.0, "magnetic_order": "none"}, "notes_on_the_results": {"notes": ["When HSE06 is made self-consistent with spin–orbit coupling, there is still no gap."]}, "run_times": {"this_property": ["HSE06 single point with band energies (20 atoms, 50 k-points, bands at 6 k-points): 2.4 min on 16 vCPUs (AMD EPYC).", "HSE06 single point (20 atoms, 50 k-points): 1.9 min on 16 vCPUs (AMD EPYC).", "r²SCAN+SOC single point with band energies (20 atoms, 108 k-points, with a search for the band edges over many further k-points): 23 s on 16 vCPUs (AMD EPYC).", "HSE06+SOC single point with band energies (20 atoms, 50 k-points, bands at 1 k-point): 21 min on 16 vCPUs (AMD EPYC).", "Together these used 7.0 vCPU-hours."]}}